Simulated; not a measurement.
{"formula": "SrMgF4", "space_group": "Cmc2_1", "property": "point defect", "of": {"defect": "F vacancy", "site": ["F", "4a", 0, 0.4659, 0.3888]}, "method": {"name": "DD-RSH-CAM supercell at one k-point, with the atoms held where r²SCAN left them after a search in PBEsol, and corrected for its size", "program": "VASP 6.6.1, with our DFT code for the band gap and the permittivities, and pydefect 0.10.1 for the correction", "known_error": "Seven anion vacancies' levels were 0.2 eV from measured ones on average."}, "notes": ["Only the nearest neighbours are listed, so longer bonds may be left out.", "In our tests on seven alkali halides, DD-RSH-CAM's gap was within 0.45 eV of the measured one in five, and 0.8 and 1.3 eV too wide in the two fluorides. So this gap may be too wide, and levels may lie nearer one edge or both than is given.", "The remaining notes are on the crystal's structure and ground state.", "The gap of a halide in r²SCAN is typically 25 to 35% too narrow, by our tests."], "caution": "Some of these results are doubtful; see the notes after them.", "structure": {"cell": {"a": 3.942, "b": 14.403, "c": 5.61}, "sites": [["Sr", "4a", 0, 0.1578, 0], ["Mg", "4a", 0, 0.4156, 0.0532], ["F", "4a", 0, 0.0844, 0.5743], ["F", "4a", 0, 0.2984, 0.2457], ["F", "4a", 0, 0.3384, 0.7684], ["F", "4a", 0, 0.4659, 0.3888]], "relaxed_in": "r²SCAN", "starting_structure": "a measured one from the Crystallography Open Database"}, "values": {"host_band_gap_eV": 13.37, "stable_charges": [1, 0, -1], "transition_levels": [{"charges": "+1/0", "above_valence_band_eV": 10.58, "below_conduction_band_eV": 2.79}, {"charges": "0/-1", "above_valence_band_eV": 11.01, "below_conduction_band_eV": 2.36}]}, "ground_state": {"method": "r²SCAN", "program": "our DFT code", "energy_above_hull_meV_per_atom": 18, "magnetic_order": "none"}, "notes_on_the_results": {"notes": ["Charges from +1 to −1 were calculated, in a supercell of 72 atoms whose images lie 10.9 Å apart. There, at one mean-value k-point, away from Γ, VASP relaxed ten defect structures with PBEsol, and then, with r²SCAN, the best at each charge that the defect held. A relaxation stops, often at its first step in the second functional, once it is predicted to gain under 4 meV more in the first or 8 meV in the second, and that gain is counted. One that runs out of steps may have up to 50 meV left. The size correction (after Kumagai and Oba) uses a static permittivity of 6.8 to 16.4 by axis. Of three sites it is on the one that is lowest at a charge of +1, by 0.24 and 0.41 eV in PBEsol. Its other charges were started only there, and on another site its levels may differ. Of the four sites that F has, only three were calculated.", "VASP then ran DD-RSH-CAM on three of the defect's structures and on the perfect cell, with the atoms held. Those are the states that were stable in r²SCAN or might become so, and the hybrid hasn't tested any other charge. The valence-band top is the perfect cell's highest level, moved by r²SCAN's step from its k-point to the true top, and the gap of 13.4 eV is DD-RSH-CAM's by our DFT code. DD-RSH-CAM's share of exact exchange falls from 100% at short range to 48% at long range, which is the inverse of the crystal's electronic permittivity, and is half way between at 0.3 Å.", "As the Fermi level rises through the gap, the defect's charge goes from +1 to 0, then −1. (+1/0) lies 10.58 eV above the valence-band top and 2.79 eV below the conduction-band bottom. (0/−1) lies 11.01 eV above the valence-band top and 2.36 eV below the conduction-band bottom.", "Counting from the valence-band top, the study from r²SCAN's energies, in HSE06's gap of 9.1 eV, has (+1/0) at 7.68 eV; (0/−1) at 7.94 eV. That puts (+1/0) 1.45 eV and (0/−1) 1.18 eV below HSE06's conduction-band bottom.", "At a charge of +1, one F atom nearby moves 1.3 Å, to lie between two empty sites, and then has 2 Mg at 2.08 to 2.26 Å, 2 Sr at 2.49 Å and 1 F at 2.50 Å, while one other F atom moves 0.8 Å towards the site. At a charge of 0, with one unpaired electron and 38% of the atoms' spin on two Mg, its 2 nearest Mg (at first 1.94 to 2.02 Å away) move by under 0.05 Å on average. At a charge of −1, its 2 nearest Mg (at first 1.94 to 2.02 Å away) move about 0.2 Å inwards.", "Another form of this crystal is 2 meV per atom lower, so this one may be unstable to a distortion that this supercell can't hold."]}, "run_times": {"this_property": ["Our DFT code, r²SCAN DFPT permittivity and Born charges with their ground state (12 atoms, 60 k-points, further k-points of its own for the field's response): 14 s on 4 vCPUs (AMD EPYC 9R14).", "Our DFT code, RPA@r²SCAN dielectric matrix at one q-point with its ground state (12 atoms, 6 k-points, 664 empty bands, 150 eV screening cutoff): 21 s on 16 vCPUs (AMD EPYC).", "Our DFT code, DD-RSH-CAM single point (12 atoms, 36 k-points): 23 s on 16 vCPUs (AMD EPYC).", "Our DFT code, DD-RSH-CAM's screened stand-in single point with band energies (12 atoms, 36 k-points, bands at 3 k-points): 32 s on 16 vCPUs (AMD EPYC).", "Our DFT code, r²SCAN single point (12 atoms, 60 k-points): 10 s on 4 vCPUs (AMD EPYC).", "Our DFT code, HSE06 single point with band energies (12 atoms, 36 k-points, bands at 3 k-points): 34 s on 16 vCPUs (AMD EPYC).", "Our DFT code, r²SCAN single point with band energies (12 atoms, 144 k-points, bands at 4 k-points): 12 s on 4 vCPUs (AMD EPYC).", "Our DFT code, r²SCAN DFPT Γ-point phonons, permittivity and Born charges with their ground state (12 atoms, 60 k-points, further k-points of its own for the field's response): 22 s on 16 vCPUs (AMD EPYC).", "pydefect, finite-size charge corrections, 11 runs: 2 to 3 s each on 4 vCPUs, summing to 25 s.", "Its runs, timed or not, include those on the perfect crystal, and the semilocal search for the defect's structures."]}}